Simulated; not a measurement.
{"formula": "CuTaS2", "space_group": "P6_3/mmc", "property": "orbital make-up of the electronic states", "method": {"name": "r²SCAN, with Löwdin's projections of the states", "program": "our DFT code", "known_error": "In our tests on 61 crystals, our DFT code and VASP agreed within 0.05 eV on a centre and 1 point on a share nine times in ten, but another choice of orbitals often changes a share by 10 to 60% of itself, and typically moves a centre by 0.1 eV, or by 0.3 for an early metal's d and 0.7 for a metal's p."}, "notes": ["Our DFT code projects the states on free atoms' orbitals, made orthogonal by Löwdin's method, and our own script averages over energy, so counts and shares are approximate.", "A shell's centre is the mean energy of the middle 80% of its filled states, over all its element's atoms, and its marks are the means around their 10% and 90% points. Its count includes its share of the bonds, so a formally empty shell has one too.", "Energies are from the Fermi level, and states are counted down to −12 eV, or −17 for Ta 5d and S 3p. A shell may have gaps between its marks, so its centre is a mean and needn't be a level. Weight in a distant band can pull a mark far out, and the centre too.", "Densities of states are of both spins, and are converged to about 5%, except beside narrow peaks and in dips. Those at the Fermi level are averaged over about 0.1 eV, so beside a steep edge they take in its tail.", "The rest of the states lies in shells that aren't named, such as most elements' outer s, or in no orbital, as between the atoms. Most metals' empty p shells aren't projected on, so their neighbours' counts and shares take in part of that weight.", "These states are calculated without spin–orbit coupling, which would split Ta 5d.", "The remaining notes are on the crystal's structure and ground state.", "r²SCAN puts Cu's and Ag's filled d levels too high, so such a compound's gap is typically 0.6 to 1.1 eV too narrow, and can close."], "values": {"filled_shells": {"Cu 3d": {"electrons_per_atom": 9.7, "centre_eV": -2.97, "lower_mark_eV": -4.4, "upper_mark_eV": -2.3}, "Ta 5d": {"electrons_per_atom": 4.1, "centre_eV": -3.54, "lower_mark_eV": null, "upper_mark_eV": -0.7}, "S 3p": {"electrons_per_atom": 4.6, "centre_eV": -4.91, "lower_mark_eV": -7.1, "upper_mark_eV": -2.6}}, "states_at_the_fermi_level_per_eV_per_atom": 0.034, "mean_states_per_eV_per_atom_in_ranges_from_the_fermi_level": {"−1.5 to 0 eV": 0.33, "−0.3 to 0 eV": 0.071, "0 to 0.3 eV": 0.046, "0 to 1.5 eV": 0.22}, "shares_at_the_fermi_level_percent": {"Ta 5d": 67, "S 3p": 13, "Cu 3d": 3, "the rest": 17}, "states_at_the_fermi_level_per_eV_per_atom_of_its_element": {"Cu 3d": 0.004, "Ta 5d": 0.091, "S 3p": 0.009}}, "structure": {"cell": {"a": 3.328, "c": 14.78}, "sites": [["Cu", "2a", 0, 0, 0], ["Ta", "2c", "1/3", "2/3", 0.25], ["S", "4e", 0, 0, 0.1452]], "relaxed_in": "r²SCAN", "starting_structure": "a guess, made by putting other elements into a known structure and scaling its cell"}, "ground_state": {"method": "r²SCAN", "program": "our DFT code", "energy_above_hull_meV_per_atom": 95, "magnetic_order": "none"}, "notes_on_the_results": {"notes": ["Part of Ta 5d lies far down, among the s bands, which pull its lower mark down to −10.1 eV, so that isn't given as a value.", "Within 1.5 eV of the Fermi level the density of states, per eV and atom and averaged over about 0.1 eV, is highest (0.67) at −1.05 eV. It stays above half of that from −1.33 to −0.68 eV. Within 1.5 eV of the Fermi level it is lowest (0.021) at +0.05 eV.", "The remaining notes are on the crystal's structure and ground state.", "Another structure of this formula, one from the Materials Project in space group P6_3mc, lies 43 meV per atom below the crystal."]}, "run_times": {"this_property": ["Our DFT code, r²SCAN single point with density of states (8 atoms, 432 k-points, 2,645-point k-mesh for the density of states): 18 s on 4 vCPUs (AMD EPYC)."]}}